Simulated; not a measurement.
{"material": "amorphous SiO₂/largely crystalline HfO₂ with an oxide layer of 50% Li and 50% Ti", "family": "dipole layers between amorphous silica and largely crystalline hafnia", "design": {"dopant": "Li", "codopant": "Ti", "share": 50}, "added_cations_1e14_per_cm2": {"Li": 3.63, "Ti": 3.63}, "method": "Learned potentials made this structure. NEP89 quenched the two films, and PET-MAD relaxed them, and then, with every mass set to 25 u, melted the middle of the stack at 5000 K, held it at 3200 K for 4.5 ps, cooled it to 1400 K in 9 ps and then to 100 K, and relaxed it. r²SCAN at 500 eV (PAW, Γ point, dipole correction) then relaxed it for up to 12 steps, towards 0.12 eV/Å. Atoms tagged 0 stayed where the potentials put them, and those tagged 2 moved as one body. The undoped stacks' and crystalline oxides' values were calculated beforehand in the DFT code, with the same PAW files. A threshold shift is the vacuum step of a blank, which is the same stack with a layer of HfO₂, less this stack's.", "check_against_measurements": "This method missed its check: for six elements, differences between mean shifts were 0.32 V off, where 0.25 was allowed and predicting no change gives 0.44. That supports a large change's direction, and not its size. The other quantities are unchecked. No measured shift was compared for Li. Measured with Ti alone, in other stacks: about +0.25 V for 1 nm of its oxide (Maeng et al., Applied Physics Letters 96, 082905, 2010).", "limits": "There is no silicon channel, gate metal or fixed charge, and the layer was put at the interface by hand. The potentials have no explicit long-range electrostatics. PET-MAD's energies favour large dipoles more than r²SCAN's do, so it probably exaggerates differences between layers. The slab's free faces can set its gap. The melt's height is fixed by an assumed volume for each oxide, which the added thickness mostly repeats.", "note": "This is one small glass. Its step scatters from glass to glass by 0.6 to 1.2 V, depending on the layer, so only the mean of many is a prediction. A state's shares are as the DFT code divides it among the atoms, and another division would give other shares.", "zero_of_the_shifts": "The blank only adds HfO₂ to HfO₂, which should shift nothing, yet its vacuum step lies 0.26 ± 0.05 V from that of the stack with no layer, for an unknown cause. So the zero of these shifts is unsure by about that much, and those from the blank were mostly more negative than the measured ones.", "threshold_shift_of_all_cells_V": {"mean": -0.652, "standard_error": 0.075, "cells": 128, "mean_from_the_stack_with_no_layer": -0.387}, "r2SCAN": {"vacuum_step_hafnia_less_silica_eV": -1.608, "slab_gap_eV": 2.067, "highest_filled_state_shares": {"Si": 0.03, "O": 0.93, "Hf": 0.01, "Ti": 0.0, "Li": 0.03}, "lowest_empty_state_shares": {"Si": 0.0, "O": 0.2, "Hf": 0.03, "Ti": 0.77, "Li": 0.0}, "threshold_shift_V": -0.474, "largest_force_left_eV_per_angstrom": 0.074, "dopants": {"Li": {"effective_coordination_number": 3.05, "oxygen_bond_angstrom": 1.937, "share_of_its_oxygens_on_Si": 0.91, "share_of_its_oxygens_on_Hf": 0.27}, "Ti": {"effective_coordination_number": 4.64, "oxygen_bond_angstrom": 1.898, "share_of_its_oxygens_on_Si": 0.39, "share_of_its_oxygens_on_Hf": 0.78}}, "Si_O_Si_bridges": 40, "oxygens_on_one_Si": 16, "O_O_bonds": 0}, "structure_from_the_learned_potentials": {"cell_angstrom": [10.5, 10.5, 28.0], "elements": "Si Si Si O O Si O Si O O O O O Si O Si O Si O O O Si O O Si O O O O O Si Si Si O Si Si O Si O O O O Si O Si O O O O O Si Si O O O Si Si O O O Si O O Si O O O O O O O O Hf O O O Hf O O O O O O O O O O O Hf Hf O O O O Hf O Hf Hf Hf Hf Hf O O O O Hf O Hf O Hf Hf O O O O Hf O O Hf O Hf Hf Hf O O Hf Hf O Hf Hf O O O O Hf O O O O O O O O O O Ti O O Li O Ti O Li Li O Li O O Ti Ti O O", "tags": "100000100111101010100010000011111100110000011010001111111110111101101000122212212212222111111221112121211212122211211122211221112212212111221221111111111111111111", "positions_angstrom": [[4.263, 4.993, 11.447], [4.351, 6.326, 8.73], [2.448, 8.462, 7.881], [2.838, 4.144, 6.041], [7.627, 9.33, 5.183], [5.653, 1.527, 7.63], [5.254, 0.636, 8.902], [7.677, 0.293, 5.878], [6.146, 0.677, 6.311], [2.504, 2.394, 12.333], [5.503, 5.362, 12.395], [3.978, 6.17, 10.319], [2.986, 5.084, 12.496], [7.079, 5.138, 5.983], [9.318, 6.853, 12.35], [1.261, 4.443, 6.291], [2.02, 3.653, 10.083], [0.442, 7.311, 6.232], [4.194, 9.376, 10.716], [1.574, 8.473, 6.497], [0.241, 3.421, 5.49], [9.214, 2.897, 5.806], [0.696, 7.31, 14.329], [8.537, 1.519, 5.147], [8.112, 7.9, 5.813], [5.745, 7.101, 8.571], [7.882, 7.853, 7.434], [10.353, 6.924, 7.682], [9.994, 3.534, 10.225], [3.929, 0.908, 15.739], [0.202, 7.314, 9.238], [9.889, 7.852, 13.538], [8.446, 7.585, 11.05], [0.53, 5.897, 9.979], [7.291, 6.694, 8.423], [4.309, 4.074, 6.719], [7.402, 8.547, 11.708], [3.873, 9.004, 14.016], [3.362, 9.729, 8.229], [4.557, 2.524, 7.032], [8.149, 4.062, 5.422], [8.451, 0.153, 7.295], [8.473, 1.536, 8.164], [6.01, 4.561, 15.557], [3.96, 10.427, 9.572], [7.405, 5.312, 7.575], [1.501, 8.276, 9.195], [3.285, 7.091, 7.795], [7.002, 2.208, 8.234], [9.685, 7.836, 5.379], [7.726, 6.863, 15.202], [9.36, 2.205, 10.904], [9.656, 8.178, 10.108], [4.393, 3.483, 10.851], [10.32, 1.295, 11.871], [9.907, 0.315, 13.107], [7.698, 2.025, 13.348], [8.954, 1.246, 9.674], [3.773, 7.511, 13.339], [4.376, 4.826, 8.154], [3.009, 2.603, 10.794], [7.873, 6.495, 9.928], [8.282, 0.483, 13.318], [0.714, 4.356, 9.504], [0.984, 4.418, 7.91], [3.039, 1.209, 10.028], [7.799, 6.953, 16.851], [9.368, 2.627, 7.404], [10.24, 9.272, 12.858], [7.318, 6.586, 5.249], [1.026, 5.926, 5.653], [5.529, 4.662, 5.794], [1.066, 10.107, 18.519], [3.839, 6.408, 21.031], [6.326, 1.161, 22.79], [3.839, 9.907, 21.032], [5.971, 2.974, 18.569], [6.368, 6.408, 20.833], [1.121, 6.404, 20.854], [3.947, 3.798, 14.474], [6.325, 4.659, 22.787], [3.526, 1.154, 22.851], [5.821, 9.586, 17.133], [8.766, 8.156, 22.853], [1.08, 4.654, 22.81], [6.326, 8.164, 22.783], [9.095, 2.901, 21.038], [8.685, 9.811, 17.698], [4.186, 8.567, 17.553], [4.717, 5.847, 14.155], [6.267, 7.062, 14.604], [5.106, 6.612, 17.265], [5.048, 4.813, 19.175], [6.368, 9.915, 20.829], [2.378, 6.405, 22.434], [10.364, 1.195, 19.267], [0.986, 6.204, 18.748], [7.828, 4.027, 16.186], [10.213, 1.152, 21.333], [5.108, 2.422, 15.441], [7.619, 9.906, 22.418], [0.062, 8.174, 19.108], [1.122, 9.906, 20.852], [8.579, 2.808, 14.517], [2.041, 4.442, 18.213], [2.377, 2.903, 22.433], [2.953, 9.762, 18.523], [10.21, 4.652, 21.336], [5.356, 8.201, 19.245], [7.618, 6.405, 22.42], [2.377, 9.905, 22.434], [9.095, 9.904, 21.036], [7.404, 4.52, 18.152], [1.436, 1.313, 17.384], [6.37, 2.904, 20.831], [0.602, 2.897, 18.437], [0.14, 6.783, 16.973], [5.724, 1.081, 19.15], [7.618, 2.902, 22.419], [3.526, 8.155, 22.85], [4.957, 4.657, 21.314], [3.724, 5.111, 17.302], [6.528, 6.37, 18.657], [1.123, 2.899, 20.851], [3.841, 2.906, 21.035], [6.811, 9.824, 18.751], [2.07, 0.392, 15.473], [9.96, 3.323, 16.733], [4.956, 8.159, 21.312], [4.958, 1.157, 21.313], [8.671, 8.098, 14.627], [1.082, 8.156, 22.811], [8.764, 4.652, 22.851], [1.056, 9.248, 16.57], [10.211, 8.155, 21.336], [7.89, 7.903, 19.094], [10.242, 4.658, 19.216], [2.638, 6.998, 17.9], [1.082, 1.157, 22.81], [8.768, 1.152, 22.852], [4.391, 3.192, 17.323], [9.096, 6.404, 21.041], [3.525, 4.656, 22.848], [6.798, 2.33, 16.777], [8.139, 2.682, 11.9], [9.133, 8.116, 17.751], [2.547, 9.942, 13.774], [2.901, 5.915, 15.582], [5.68, 9.303, 11.778], [8.486, 5.476, 14.857], [2.317, 3.677, 13.562], [0.087, 0.848, 14.495], [3.325, 7.889, 11.417], [9.32, 4.999, 13.174], [5.272, 9.634, 13.675], [7.066, 9.175, 13.614], [0.426, 4.045, 13.789], [3.402, 8.583, 15.653], [0.013, 2.765, 15.014], [1.624, 7.402, 15.902], [1.821, 2.478, 15.082], [6.186, 2.079, 13.775]]}, "structure_after_r2SCAN": {"cell_angstrom": [10.5, 10.5, 28.0], "elements": "Si Si Si O O Si O Si O O O O O Si O Si O Si O O O Si O O Si O O O O O Si Si Si O Si Si O Si O O O O Si O Si O O O O O Si Si O O O Si Si O O O Si O O Si O O O O O O O O Hf O O O Hf O O O O O O O O O O O Hf Hf O O O O Hf O Hf Hf Hf Hf Hf O O O O Hf O Hf O Hf Hf O O O O Hf O O Hf O Hf Hf Hf O O Hf Hf O Hf Hf O O O O Hf O O O O O O O O O O Ti O O Li O Ti O Li Li O Li O O Ti Ti O O", "tags": "100000100111101010100010000011111100110000011010001111111110111101101000122212212212222111111221112121211212122211211122211221112212212111221221111111111111111111", "positions_angstrom": [[4.322, 5.004, 11.4], [4.351, 6.326, 8.73], [2.448, 8.462, 7.881], [2.838, 4.144, 6.041], [7.627, 9.33, 5.183], [5.653, 1.527, 7.63], [5.256, 0.642, 8.903], [7.677, 0.293, 5.878], [6.146, 0.677, 6.311], [2.612, 2.446, 12.358], [5.584, 5.363, 12.324], [3.993, 6.192, 10.309], [3.052, 5.155, 12.438], [7.079, 5.138, 5.983], [9.408, 6.962, 12.281], [1.261, 4.443, 6.291], [1.976, 3.628, 10.114], [0.442, 7.311, 6.232], [4.22, 9.372, 10.69], [1.574, 8.473, 6.497], [0.241, 3.421, 5.49], [9.214, 2.897, 5.806], [0.831, 7.463, 14.189], [8.537, 1.519, 5.147], [8.112, 7.9, 5.813], [5.745, 7.101, 8.571], [7.882, 7.853, 7.434], [10.353, 6.924, 7.682], [9.943, 3.62, 10.149], [4.018, 1.036, 15.635], [0.22, 7.331, 9.222], [10.008, 7.994, 13.42], [8.48, 7.647, 10.996], [0.573, 5.932, 9.981], [7.291, 6.694, 8.423], [4.309, 4.074, 6.719], [7.459, 8.623, 11.663], [3.973, 9.123, 13.874], [3.362, 9.729, 8.229], [4.557, 2.524, 7.032], [8.149, 4.062, 5.422], [8.451, 0.153, 7.295], [8.473, 1.536, 8.164], [6.116, 4.724, 15.46], [3.962, 10.432, 9.564], [7.405, 5.312, 7.575], [1.518, 8.287, 9.197], [3.285, 7.091, 7.795], [7.002, 2.208, 8.234], [9.685, 7.836, 5.379], [7.865, 7.022, 15.084], [9.356, 2.289, 10.842], [9.664, 8.231, 10.033], [4.406, 3.506, 10.779], [10.37, 1.462, 11.826], [9.97, 0.439, 13.026], [7.741, 2.124, 13.274], [8.971, 1.26, 9.668], [3.898, 7.612, 13.228], [4.376, 4.826, 8.154], [3.027, 2.615, 10.786], [7.89, 6.521, 9.924], [8.346, 0.589, 13.253], [0.72, 4.389, 9.495], [0.984, 4.418, 7.91], [3.045, 1.211, 10.041], [7.937, 7.138, 16.728], [9.368, 2.627, 7.404], [10.332, 9.412, 12.724], [7.318, 6.586, 5.249], [1.026, 5.926, 5.653], [5.529, 4.662, 5.794], [1.244, 10.282, 18.405], [4.039, 6.605, 20.884], [6.526, 1.358, 22.644], [4.039, 10.104, 20.886], [6.128, 3.162, 18.449], [6.569, 6.605, 20.687], [1.322, 6.601, 20.708], [4.011, 3.945, 14.48], [6.525, 4.856, 22.641], [3.727, 1.351, 22.704], [5.995, 9.76, 16.977], [8.966, 8.353, 22.707], [1.281, 4.851, 22.664], [6.526, 8.361, 22.637], [9.296, 3.098, 20.892], [8.845, 10.002, 17.538], [4.359, 8.736, 17.395], [4.861, 5.974, 14.064], [6.414, 7.21, 14.463], [5.268, 6.79, 17.11], [5.219, 5.021, 19.032], [6.568, 10.112, 20.683], [2.578, 6.602, 22.287], [10.525, 1.382, 19.133], [1.155, 6.381, 18.602], [7.949, 4.174, 16.062], [10.413, 1.35, 21.187], [5.19, 2.552, 15.377], [7.819, 10.103, 22.272], [0.238, 8.363, 18.967], [1.323, 10.103, 20.706], [8.649, 2.929, 14.405], [2.188, 4.606, 18.05], [2.578, 3.1, 22.287], [3.122, 9.912, 18.378], [10.41, 4.85, 21.19], [5.542, 8.393, 19.089], [7.819, 6.602, 22.274], [2.578, 10.102, 22.288], [9.295, 10.101, 20.89], [7.558, 4.7, 18.012], [1.599, 1.466, 17.27], [6.57, 3.101, 20.684], [0.757, 3.071, 18.284], [0.302, 6.939, 16.839], [5.899, 1.263, 19.014], [7.818, 3.099, 22.273], [3.726, 8.352, 22.703], [5.157, 4.854, 21.168], [3.887, 5.273, 17.168], [6.691, 6.562, 18.502], [1.323, 3.096, 20.705], [4.041, 3.103, 20.888], [6.979, 10.018, 18.588], [2.166, 0.521, 15.347], [10.056, 3.46, 16.617], [5.156, 8.356, 21.166], [5.158, 1.354, 21.167], [8.819, 8.254, 14.533], [1.282, 8.353, 22.664], [8.965, 4.849, 22.705], [1.205, 9.398, 16.456], [10.412, 8.352, 21.189], [8.073, 8.098, 18.956], [10.416, 4.841, 19.077], [2.82, 7.144, 17.78], [1.282, 1.354, 22.664], [8.968, 1.349, 22.706], [4.527, 3.34, 17.254], [9.296, 6.602, 20.895], [3.725, 4.854, 22.702], [6.921, 2.489, 16.666], [8.125, 2.762, 11.813], [9.297, 8.309, 17.614], [2.634, 10.048, 13.663], [3.028, 6.084, 15.46], [5.753, 9.375, 11.675], [8.612, 5.625, 14.751], [2.396, 3.786, 13.522], [0.165, 0.959, 14.41], [3.393, 7.877, 11.358], [9.442, 5.14, 13.073], [5.363, 9.769, 13.54], [7.132, 9.28, 13.524], [0.507, 4.155, 13.692], [3.54, 8.716, 15.52], [0.086, 2.877, 14.91], [1.774, 7.556, 15.76], [1.889, 2.605, 15.016], [6.234, 2.199, 13.708]]}, "run_times": ["melt and quench of 2 cells with the learned potential PET-MAD, 64 runs (162 atoms): 2,114 to 5,623 s each on 4 vCPUs (AMD EPYC, Intel Xeon).", "r²SCAN relaxation, 128 runs (162 atoms): 72 to 1,006 s each on 16 vCPUs (AMD EPYC, Intel Xeon).", "HSE06 single point, 4 runs (162 atoms): 407 to 1,090 s each on 16 vCPUs (AMD EPYC, Intel Xeon)."]}